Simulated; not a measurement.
{"formula": "La4Cu4O4SeS3", "space_group": "P4mm", "property": "infrared spectrum", "method": {"name": "r²SCAN, from the harmonic vibrations at Γ and the Born charges", "program": "dft", "known_error": "In our tests of r²SCAN on 200 measured infrared and Raman lines of 41 crystals, half of the frequencies were within 1.6% and nine in ten within 7%, soft ones worst, but no intensity was compared with a measurement."}, "notes": ["By symmetry, the optical modes are 4B1 + 4B2, seen in Raman spectra alone; 9A1 + 13E, seen in both Raman and infrared spectra; and 2A2, seen in neither.", "Only a few kinds of bond are examined in naming a mode's motion, so it may also stretch others.", "The lines are at their harmonic, transverse frequencies. Stability away from Γ wasn't calculated. Intensities are areas, averaged over directions and for a mole of the formula as it's written. A relative one has the largest as 100, and is null where symmetry forbids the line. Brackets give the direction of the field that is absorbed. Only the main shares of the kinetic energy are given.", "The remaining notes are on the crystal's structure and ground state.", "r²SCAN binds monovalent Cu in oxides too weakly against divalent Cu and the metal, by about 0.1 eV for each Cu atom in our test against measurement. So it makes Cu₂O unstable against CuO and Cu, though the real one is stable.", "r²SCAN puts Cu's and Ag's filled d levels too high, so such a compound's gap is typically 0.6 to 1.1 eV too narrow, and can close."], "structure": {"cell": {"a": 5.662, "c": 8.597}, "sites": [["La", "1a", 0, 0, -0.0023], ["La", "1b", 0.5, 0.5, 0], ["La", "2c", 0.5, 0, 0.2916], ["Cu", "4d", 0.263, 0.263, 0.6541], ["O", "4d", 0.2499, 0.2499, 0.1451], ["Se", "1a", 0, 0, 0.4892], ["S", "1b", 0.5, 0.5, 0.4838], ["S", "2c", 0.5, 0, 0.8068]], "relaxed_in": "r²SCAN", "starting_structure": "a calculated one from the Materials Project"}, "values": {"infrared_active_lines": 22, "strongest_line_cm-1": 311, "its_intensity_km_per_mol": 5090, "total_intensity_km_per_mol": 10972, "highest_polar_longitudinal_frequency_cm-1": 555, "lines": [{"frequency_cm-1": 62, "symmetry": "E (⊥ c)", "relative_intensity": 1, "raman_active": true, "kinetic_energy": "Cu 60%, La 32%"}, {"frequency_cm-1": 74, "symmetry": "E (⊥ c)", "relative_intensity": 0, "raman_active": true, "kinetic_energy": "Cu 76%"}, {"frequency_cm-1": 76, "symmetry": "A2", "relative_intensity": null, "raman_active": false, "kinetic_energy": "Cu 100%"}, {"frequency_cm-1": 76, "symmetry": "E (⊥ c)", "relative_intensity": 0, "raman_active": true, "kinetic_energy": "Cu 94%"}, {"frequency_cm-1": 77, "symmetry": "B2", "relative_intensity": null, "raman_active": true, "kinetic_energy": "Cu 100%"}, {"frequency_cm-1": 84, "symmetry": "A1 (∥ c)", "relative_intensity": 0, "raman_active": true, "kinetic_energy": "Cu 68%, Se 21%"}, {"frequency_cm-1": 91, "symmetry": "B2", "relative_intensity": null, "raman_active": true, "kinetic_energy": "Cu 100%"}, {"frequency_cm-1": 93, "symmetry": "B1", "relative_intensity": null, "raman_active": true, "kinetic_energy": "Cu 82%"}, {"frequency_cm-1": 99, "symmetry": "A1 (∥ c)", "relative_intensity": 3, "raman_active": true, "kinetic_energy": "Cu 52%, La 36%"}, {"frequency_cm-1": 117, "symmetry": "E (⊥ c)", "relative_intensity": 2, "raman_active": true, "kinetic_energy": "La 88%"}, {"frequency_cm-1": 120, "symmetry": "E (⊥ c)", "relative_intensity": 2, "raman_active": true, "kinetic_energy": "La 91%"}, {"frequency_cm-1": 129, "symmetry": "E (⊥ c)", "relative_intensity": 22, "raman_active": true, "kinetic_energy": "Se 44%, S 21%, La 19%"}, {"frequency_cm-1": 129, "symmetry": "B1", "relative_intensity": null, "raman_active": true, "kinetic_energy": "La 95%"}, {"frequency_cm-1": 132, "symmetry": "A1 (∥ c)", "relative_intensity": 0, "raman_active": true, "kinetic_energy": "La 96%"}, {"frequency_cm-1": 144, "symmetry": "A1 (∥ c)", "relative_intensity": 8, "raman_active": true, "kinetic_energy": "Se 49%, Cu 33%"}, {"frequency_cm-1": 190, "symmetry": "E (⊥ c)", "relative_intensity": 14, "raman_active": true, "kinetic_energy": "S 61%, Se 25%", "motion": "stretches Cu–S"}, {"frequency_cm-1": 196, "symmetry": "A1 (∥ c)", "relative_intensity": 2, "raman_active": true, "kinetic_energy": "La 69%, S 23%"}, {"frequency_cm-1": 207, "symmetry": "E (⊥ c)", "relative_intensity": 0, "raman_active": true, "kinetic_energy": "La 99%"}, {"frequency_cm-1": 211, "symmetry": "A1 (∥ c)", "relative_intensity": 5, "raman_active": true, "kinetic_energy": "S 45%, La 27%", "motion": "stretches Cu–S"}, {"frequency_cm-1": 220, "symmetry": "E (⊥ c)", "relative_intensity": 0, "raman_active": true, "kinetic_energy": "S 88%", "motion": "stretches Cu–S"}, {"frequency_cm-1": 243, "symmetry": "B1", "relative_intensity": null, "raman_active": true, "kinetic_energy": "S 86%", "motion": "stretches Cu–S"}, {"frequency_cm-1": 258, "symmetry": "E (⊥ c)", "relative_intensity": 0, "raman_active": true, "kinetic_energy": "S 94%", "motion": "stretches Cu–S"}, {"frequency_cm-1": 272, "symmetry": "A1 (∥ c)", "relative_intensity": 0, "raman_active": true, "kinetic_energy": "S 92%", "motion": "stretches Cu–S"}, {"frequency_cm-1": 283, "symmetry": "A2", "relative_intensity": null, "raman_active": false, "kinetic_energy": "O 100%", "motion": "stretches La–O"}, {"frequency_cm-1": 283, "symmetry": "B2", "relative_intensity": null, "raman_active": true, "kinetic_energy": "O 100%", "motion": "stretches La–O"}, {"frequency_cm-1": 297, "symmetry": "E (⊥ c)", "relative_intensity": 1, "raman_active": true, "kinetic_energy": "O 94%", "motion": "stretches La–O"}, {"frequency_cm-1": 305, "symmetry": "B2", "relative_intensity": null, "raman_active": true, "kinetic_energy": "O 100%", "motion": "stretches La–O"}, {"frequency_cm-1": 311, "symmetry": "E (⊥ c)", "relative_intensity": 100, "raman_active": true, "kinetic_energy": "O 91%", "motion": "stretches La–O"}, {"frequency_cm-1": 452, "symmetry": "E (⊥ c)", "relative_intensity": 0, "raman_active": true, "kinetic_energy": "O 100%", "motion": "stretches La–O"}, {"frequency_cm-1": 462, "symmetry": "A1 (∥ c)", "relative_intensity": 55, "raman_active": true, "kinetic_energy": "O 90%", "motion": "stretches La–O"}, {"frequency_cm-1": 542, "symmetry": "B1", "relative_intensity": null, "raman_active": true, "kinetic_energy": "O 99%", "motion": "stretches La–O"}, {"frequency_cm-1": 542, "symmetry": "A1 (∥ c)", "relative_intensity": 0, "raman_active": true, "kinetic_energy": "O 99%", "motion": "stretches La–O"}]}, "ground_state": {"method": "r²SCAN", "program": "dft", "energy_above_hull_meV_per_atom": 1, "magnetic_order": "none"}, "notes_on_the_results": {"notes": ["The Born charges, as means over directions and each element's atoms, are 4.64 for La, 0.78 for Cu, −3.19 for O, −2.20 for Se and −2.24 for S. A line's dipole needn't follow from the mean Born charges, since their principal values run from 0.34 to 1.03 for Cu, from −2.47 to −1.68 for Se and from −2.51 to −1.73 for S."]}, "run_times": {"this_property": ["r²SCAN DFPT Γ-point phonons, permittivity and Born charges with their ground state (16 atoms, 64 k-points, further k-points of its own for the field's response): 79 s on 16 vCPUs (AMD EPYC)."]}}